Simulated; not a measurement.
{"formula": "CsLiCoBr4", "space_group": "P2_1/m", "property": "Bader charges", "method": {"name": "r²SCAN+U+rVV10 (U = 2.3 eV on Co), with Bader's analysis of the density", "program": "our DFT code", "known_error": "In our tests on over 100 crystals, our DFT code's and VASP's mean charges of an element differed by 0.01 e in the median, and by about 0.3 e at most, in perchlorates, where our DFT code's match a calculation with all the electrons."}, "notes": ["A Bader charge is not an oxidation state: in a salt it's usually smaller, and in an alloy it also counts how the atoms share the space.", "Our own script averages the atoms' charges, and gives any maximum of the density on a bond between two like atoms of a non-metal or metalloid to those atoms.", "The remaining notes are on the crystal's structure and ground state.", "In our tests on five chlorides and bromides, the gap in r²SCAN with a U was up to 1.5 eV too narrow.", "r²SCAN+U+rVV10 can choose the wrong magnetic order, or give one to a crystal that really has none."], "values": {"mean_charges_e": {"Cs": 0.86, "Li": 0.91, "Co": 1.06, "Br": -0.71}, "mean_basin_volumes_Å3": {"Cs": 38.9, "Li": 4.1, "Co": 13.7, "Br": 39.5}}, "structure": {"cell": {"a": 6.184, "b": 7.445, "c": 9.725, "beta": 106.35}, "sites": [["Cs", "2e", 0.2255, 0.25, 0.396], ["Li", "2e", 0.6224, 0.25, 1.0004], ["Co", "2e", 0.1279, 0.25, 0.8005], ["Br", "2e", 0.0331, 0.25, 1.0216], ["Br", "2e", 0.8105, 0.25, 0.5921], ["Br", "4f", 0.3811, 0.0015, 0.7963]], "relaxed_in": "r²SCAN+U+rVV10 (U = 2.3 eV on Co)", "starting_structure": "a calculated one from the Alexandria database"}, "ground_state": {"method": "r²SCAN+U+rVV10", "program": "our DFT code", "energy_above_hull_meV_per_atom": 43, "magnetic_order": "antiferromagnetic"}, "run_times": {"this_property": ["Our DFT code, r²SCAN+U+rVV10 single point with Bader charges (28 atoms, 48 k-points, spin-polarised): 46 s on 16 vCPUs (AMD EPYC)."]}}